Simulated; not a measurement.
{"formula": "CeSiO4", "space_group": "I4_1/amd", "property": "point defect", "of": {"defect": "Cl on O's site"}, "method": {"name": "DD-RSH-CAM supercell at one k-point, with the atoms held where r²SCAN left them after a search in PBEsol, and corrected for its size", "program": "VASP 6.6.1, with our DFT code for the band gap and the permittivities, and pydefect 0.10.1 for the correction", "known_error": "Seventeen donors' levels were 0.19 eV from measured ones on average, but the six deeper than 0.1 eV were 0.4 off and the worst 1.7."}, "notes": ["Charges from +1 to −1 were calculated, in a supercell of 72 atoms whose images lie 9.9 Å apart. There, at one mean-value k-point, away from Γ, VASP relaxed ten defect structures with PBEsol, and then, with r²SCAN, the best at each charge that the defect held. A relaxation stops, often at its first step in the second functional, once it is predicted to gain under 4 meV more in the first or 8 meV in the second, and that gain is counted. One that runs out of steps may have up to 50 meV left. The size correction (after Kumagai and Oba) uses a static permittivity of 16 to 22 by axis.", "The remaining notes are on the crystal's structure and ground state.", "The gap in r²SCAN is typically 20 to 30% too narrow, by our tests."], "caution": "Some of these results are doubtful; see the notes after them.", "values": {"stable_charges": null, "transition_levels": null}, "structure": {"origin_choice": 2, "cell": {"a": 6.996, "c": 6.234}, "sites": [["Ce", "4a", 0, 0.75, 0.125], ["Si", "4b", 0, 0.25, 0.375], ["O", "16h", 0, 0.0712, 0.2066]], "relaxed_in": "r²SCAN", "starting_structure": "a measured one from the Crystallography Open Database"}, "ground_state": {"method": "r²SCAN", "program": "our DFT code", "energy_above_hull_meV_per_atom": 22, "magnetic_order": "none"}, "notes_on_the_results": {"notes": ["VASP then ran DD-RSH-CAM on two of the defect's structures and on the perfect cell, with the atoms held. Those are the states that were stable in r²SCAN or might become so, and the hybrid hasn't tested any other charge. The valence-band top is the perfect cell's highest level, moved by r²SCAN's step from its k-point to the true top, and the gap of 5.4 eV is DD-RSH-CAM's by our DFT code. DD-RSH-CAM's share of exact exchange falls from 100% at short range to 19% at long range, which is the inverse of the crystal's electronic permittivity, and is half way between at 0.3 Å. Where a band edge is made of f levels, DD-RSH-CAM's gap can be far too wide. In our tests of CeO₂ and ThO₂, whose f shells are empty, it is 5.0 and 7.3 eV, where HSE06 gives 3.6 and 6.1.", "Its levels in DD-RSH-CAM aren't settled, since not every run finished soundly.", "Counting from the valence-band top, the study from r²SCAN's energies, in HSE06's gap of 3.2 eV, has (+1/0) at 2.51 eV. That puts (+1/0) 0.67 eV below HSE06's conduction-band bottom. That study's energy at a charge of 0 isn't plain r²SCAN's, whose self-interaction tends to spread a carrier. The trapped electron's energy is taken from its orbital, as calculated in the same structure without that carrier.", "These further numbers aren't settled. DD-RSH-CAM has only a state at a charge of +1, and so no level."]}, "run_times": {"this_property": ["Our DFT code, r²SCAN DFPT permittivity and Born charges with their ground state (12 atoms, 5×5×5 k-mesh, 6×6×6 k-mesh for the field's response in a reduced basis, 12×12×12 k-mesh for the sum of the electric susceptibility): 90 s on 16 vCPUs (AMD EPYC).", "Our DFT code, RPA@r²SCAN dielectric matrix at one q-point with its ground state (12 atoms, 4 k-points, 636 empty bands, 150 eV screening cutoff): 15 s on 16 vCPUs (Intel Xeon).", "Our DFT code, DD-RSH-CAM single point (12 atoms, 4×4×4 k-mesh): 22 s on 16 vCPUs (Intel Xeon).", "Our DFT code, DD-RSH-CAM's screened stand-in single point with band energies (12 atoms, 4×4×4 k-mesh, bands at 3 k-points): 37 s on 16 vCPUs (Intel Xeon).", "Our DFT code, r²SCAN single point (12 atoms, 4×4×4 k-mesh): 7 s on 4 vCPUs (Intel Xeon 6975P-C).", "Our DFT code, HSE06 single point with band energies (12 atoms, 4×4×4 k-mesh, bands at 3 k-points): 31 s on 16 vCPUs (Intel Xeon).", "Our DFT code, r²SCAN single point with band energies (12 atoms, 5×5×5 k-mesh, bands at 4 k-points): 8 s on 4 vCPUs (Intel Xeon).", "Our DFT code, r²SCAN DFPT Γ-point phonons, permittivity and Born charges with their ground state (12 atoms, 5×5×5 k-mesh, 6×6×6 k-mesh for the field's response in a reduced basis, 12×12×12 k-mesh for the sum of the electric susceptibility): 4.5 min on 16 vCPUs (Intel Xeon).", "pydefect, finite-size charge corrections, 17 runs: 1 to 3 s each on 4 vCPUs (AMD EPYC), summing to 44 s.", "Its runs, timed or not, include those on the perfect crystal, and the semilocal search for the defect's structures."]}}